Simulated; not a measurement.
{"formula": "YNiAl2", "space_group": "Cmcm", "property": "formation and cohesive energy", "units": {"formation energy": "eV per atom", "cohesive energy": "eV per atom"}, "notes": ["These energies are for 0 K, without zero-point motion, and without spin–orbit coupling unless their method names it.", "The starting structure is a calculated one from the Materials Project, with 8 atoms in the primitive cell.", "A method without structure_from relaxed the crystal itself. Its time sums all of its runs on this crystal, with any search of magnetic orders. A method with structure_from starts from that ground state, whose runs its time leaves out, and so does one with relaxed_again_from, which then relaxes the crystal by its own method. Runs on elements and free atoms, which many crystals share, are mostly left out too. Machines differ, so like runs' times can differ severalfold. K-points are counted before symmetry."], "notes_on_several_methods": [{"methods": ["B3LYP", "HSE06", "HSE06+D3", "HSEsol", "PBE0", "r²SCAN0", "r²SCANh"], "note": "Elemental Ni's magnetic order and energy are in doubt, since its d orbitals have several states. In our tests in HSE06, a ferromagnet of lower symmetry lay 0.05 eV per atom below the cubic one that was compared."}], "calculated": {"learned potentials": [{"method": "MACE-MPA-0 (a learned potential that was trained on PBE), at its own relaxed structure and not DFT's", "program": "UPET 0.3.1; MACE 0.3.16; ASE 3.30", "values": {"formation energy": -0.651}, "vCPU_hours": 0.66, "longest_run": "The learned potentials MACE-MPA-0, PET-MAD, PET-OMat and PET-OMATPES, relaxation in each (24 atoms): 45 s on 4 vCPUs (AMD EPYC)", "time_is_shared_with": ["PET-OMATPES", "PET-OMat"]}, {"method": "PET-OMat (a learned potential that was trained on PBE), at its own relaxed structure and not DFT's", "program": "UPET 0.3.1; MACE 0.3.16; ASE 3.30", "values": {"formation energy": -0.649}, "vCPU_hours": 0.66, "longest_run": "The learned potentials MACE-MPA-0, PET-MAD, PET-OMat and PET-OMATPES, relaxation in each (24 atoms): 45 s on 4 vCPUs (AMD EPYC)", "time_is_shared_with": ["PET-OMATPES", "MACE-MPA-0"]}, {"method": "PET-OMATPES (a learned potential that was trained on r²SCAN), at its own relaxed structure and not DFT's", "program": "UPET 0.3.1; MACE 0.3.16; ASE 3.30", "values": {"formation energy": -0.683}, "vCPU_hours": 0.66, "longest_run": "The learned potentials MACE-MPA-0, PET-MAD, PET-OMat and PET-OMATPES, relaxation in each (24 atoms): 45 s on 4 vCPUs (AMD EPYC)", "time_is_shared_with": ["PET-OMat", "MACE-MPA-0"]}], "the local density approximation": [{"method": "LDA", "program": "our DFT code", "notes": ["Its PAW files were made for PBE, and in tests two programs' LDA formation energies typically differed by 0.01 eV per atom, and by 0.02 in oxides."], "values": {"formation energy": -0.684}, "vCPU_hours": 0.18, "longest_run": "Our DFT code, LDA single point (16 atoms, 120 k-points, spin-polarised, light settings): 14 s on 4 vCPUs (AMD EPYC)"}], "GGAs": [{"method": "BLYP", "program": "our DFT code", "values": {"formation energy": -0.703}, "vCPU_hours": 0.47, "longest_run": "Our DFT code, BLYP single point (16 atoms, 150 k-points, spin-polarised, light settings): 45 s on 16 vCPUs (Intel Xeon)"}, {"method": "PBE", "program": "VASP 6.6.1", "values": {"formation energy": -0.657}}, {"method": "PBE", "program": "our DFT code", "values": {"formation energy": -0.655}, "vCPU_hours": 0.22, "longest_run": "Our DFT code, PBE relaxation (8 atoms, 300 k-points, 6 steps): 14 s on 4 vCPUs (AMD EPYC)"}, {"method": "PBEsol", "program": "our DFT code", "values": {"formation energy": -0.66}, "vCPU_hours": 0.36, "longest_run": "Our DFT code, PBEsol single point (16 atoms, 150 k-points, spin-polarised, light settings): 36 s on 16 vCPUs (Intel Xeon)"}, {"method": "PBEsol", "program": "VASP 6.6.1", "values": {"formation energy": -0.662}}, {"method": "revPBE", "program": "our DFT code", "values": {"formation energy": -0.645}, "vCPU_hours": 0.41, "longest_run": "Our DFT code, revPBE single point (16 atoms, 150 k-points, spin-polarised, light settings): 32 s on 16 vCPUs (Intel Xeon)"}, {"method": "RPBE", "program": "our DFT code", "values": {"formation energy": -0.642}, "vCPU_hours": 0.21, "longest_run": "Our DFT code, RPBE relaxation (8 atoms, 300 k-points, 6 steps): 16 s on 4 vCPUs (AMD EPYC)"}], "GGAs with dispersion forces": [{"method": "BEEF-vdW", "program": "VASP 6.6.1", "values": {"formation energy": -0.648}}, {"method": "optB86b-vdW", "program": "VASP 6.6.1", "values": {"formation energy": -0.671}}, {"method": "PBE+D3", "program": "our DFT code", "values": {"formation energy": -0.656}, "vCPU_hours": 0.21, "longest_run": "Our DFT code, PBE+D3 single point (16 atoms, 120 k-points, spin-polarised, light settings): 14 s on 4 vCPUs (AMD EPYC)"}, {"method": "rev-vdW-DF2", "program": "VASP 6.6.1", "values": {"formation energy": -0.675}}, {"method": "revPBE+D3", "program": "our DFT code", "values": {"formation energy": -0.64}, "vCPU_hours": 0.22, "longest_run": "Our DFT code, revPBE+D3 relaxation (8 atoms, 300 k-points, 7 steps): 15 s on 4 vCPUs (AMD EPYC)"}, {"method": "rVV10", "program": "VASP 6.6.1", "values": {"formation energy": -0.632}}, {"method": "vdW-DF-cx", "program": "VASP 6.6.1", "values": {"formation energy": -0.665}}, {"method": "vdW-DF2", "program": "VASP 6.6.1", "values": {"formation energy": -0.669}}, {"method": "vdW-DF3-opt2", "program": "VASP 6.6.1", "values": {"formation energy": -0.677}}, {"method": "BEEF-vdW, with its ensemble's spread", "program": "VASP 6.6.1", "relaxed_again_from": "r²SCAN", "uncertainty_of_the_calculation": {"formation energy": 0.07}, "values": {"formation energy": -0.648}}], "meta-GGAs": [{"method": "LAK", "program": "VASP 6.6.1", "values": {"formation energy": -0.629}, "notes_on_the_results": {"notes": ["Its formation energy is from hcp Y (space group P6_3/mmc, ferromagnetic in LAK, unlike the real metal), ferromagnetic fcc Ni (space group Fm-3m) and fcc Al (space group Fm-3m)."]}}, {"method": "MS2", "program": "VASP 6.6.1", "values": {"formation energy": -0.632}, "notes_on_the_results": {"notes": ["Its formation energy is from hcp Y (space group P6_3/mmc, ferromagnetic in MS2, unlike the real metal), ferromagnetic fcc Ni (space group Fm-3m) and fcc Al (space group Fm-3m)."]}}, {"method": "revTPSS", "program": "VASP 6.6.1", "notes": ["In our tests this functional took one or more elements, which it isn't run on, to energies that seem too low by over 0.1 eV per atom. A compound could do the same."], "values": {"formation energy": -0.636}}, {"method": "r²SCAN", "program": "our DFT code", "values": {"formation energy": -0.681, "cohesive energy": 4.67}, "vCPU_hours": 0.37, "longest_run": "Our DFT code, r²SCAN single point (16 atoms, 150 k-points, spin-polarised, light settings): 55 s on 4 vCPUs (Intel Xeon Platinum 8488C)", "notes_on_the_results": {"notes": ["Its formation energy is from hcp Y (space group P6_3/mmc, ferromagnetic in r²SCAN, unlike the real metal; the moments lower it by about 40 meV per atom), ferromagnetic fcc Ni (space group Fm-3m) and fcc Al (space group Fm-3m)."]}}, {"method": "r²SCAN", "program": "VASP 6.6.1", "values": {"formation energy": -0.681, "cohesive energy": 4.67}, "notes_on_the_results": {"notes": ["Its formation energy is from hcp Y (space group P6_3/mmc, ferromagnetic in r²SCAN, unlike the real metal; the moments lower it by about 40 meV per atom), ferromagnetic fcc Ni (space group Fm-3m) and fcc Al (space group Fm-3m)."]}}, {"method": "r²SCAN", "program": "ABINIT 10.8.3", "values": {"formation energy": -0.686}, "notes_on_the_results": {"notes": ["Its formation energy is from hcp Y (space group P6_3/mmc, ferromagnetic in r²SCAN, unlike the real metal; the moments lower it by about 40 meV per atom), ferromagnetic fcc Ni (space group Fm-3m) and fcc Al (space group Fm-3m)."]}}, {"method": "r²SCAN+D3", "program": "our DFT code", "values": {"formation energy": -0.679}, "vCPU_hours": 0.61, "longest_run": "Our DFT code, r²SCAN+D3 single point (16 atoms, 150 k-points, spin-polarised, light settings): 50 s on 16 vCPUs (Intel Xeon)", "notes_on_the_results": {"notes": ["Its formation energy is from hcp Y (space group P6_3/mmc, ferromagnetic in r²SCAN+D3, unlike the real metal; the moments lower it by about 40 meV per atom), ferromagnetic fcc Ni (space group Fm-3m) and fcc Al (space group Fm-3m)."]}}, {"method": "r²SCAN+D4", "program": "our DFT code", "values": {"formation energy": -0.675}, "vCPU_hours": 0.37, "longest_run": "Our DFT code, r²SCAN+D4 single point (16 atoms, 150 k-points, spin-polarised, light settings): 13 s on 16 vCPUs (AMD EPYC)", "notes_on_the_results": {"notes": ["Its formation energy is from hcp Y (space group P6_3/mmc, ferromagnetic in r²SCAN+D4, unlike the real metal; the moments lower it by about 40 meV per atom), ferromagnetic fcc Ni (space group Fm-3m) and fcc Al (space group Fm-3m)."]}}, {"method": "r²SCAN+rVV10", "program": "our DFT code", "values": {"formation energy": -0.676, "cohesive energy": 4.86}, "vCPU_hours": 0.49, "longest_run": "Our DFT code, r²SCAN+rVV10 single point (16 atoms, 150 k-points, spin-polarised, light settings): 43 s on 16 vCPUs (Intel Xeon)", "notes_on_the_results": {"notes": ["Its formation energy is from hcp Y (space group P6_3/mmc, ferromagnetic in r²SCAN+rVV10, unlike the real metal; the moments lower it by about 40 meV per atom), ferromagnetic fcc Ni (space group Fm-3m) and fcc Al (space group Fm-3m)."]}}], "hybrid functionals": [{"method": "B3LYP", "program": "our DFT code", "values": {"formation energy": -0.784}, "vCPU_hours": 3.4, "longest_run": "Our DFT code, B3LYP relaxation (8 atoms, 96 k-points, 6 steps): 5.5 min on 16 vCPUs (AMD EPYC)", "notes_on_the_results": {"notes": ["Its formation energy is from hcp Y (space group P6_3/mmc, antiferromagnetic in the lowest state that our search found in B3LYP, unlike the real metal), ferromagnetic fcc Ni (space group Fm-3m) and fcc Al (space group Fm-3m)."]}}, {"method": "HSE06", "program": "our DFT code", "values": {"formation energy": -0.707}, "vCPU_hours": 3.8, "longest_run": "Our DFT code, HSE06 single point (8 atoms, 96 k-points, spin-polarised): 5.5 min on 16 vCPUs (Intel Xeon)", "notes_on_the_results": {"notes": ["Its formation energy is from hcp Y (space group P6_3/mmc, ferromagnetic in the lowest state that our search found in HSE06, unlike the real metal; the moments lower it by about 50 meV per atom), fcc Ni (space group Fm-3m, antiferromagnetic in the lowest state that our search found in HSE06, unlike the real metal) and fcc Al (space group Fm-3m)."]}}, {"method": "HSE06+D3", "program": "our DFT code", "values": {"formation energy": -0.734}, "vCPU_hours": 3.2, "longest_run": "Our DFT code, HSE06+D3 relaxation (8 atoms, 96 k-points, 7 steps): 5.0 min on 16 vCPUs (AMD EPYC)", "notes_on_the_results": {"notes": ["Its formation energy is from hcp Y (space group P6_3/mmc, antiferromagnetic in the lowest state that our search found in HSE06+D3, unlike the real metal), ferromagnetic fcc Ni (space group Fm-3m) and fcc Al (space group Fm-3m)."]}}, {"method": "HSEsol", "program": "our DFT code", "values": {"formation energy": -0.729}, "vCPU_hours": 2.6, "longest_run": "Our DFT code, HSEsol relaxation (8 atoms, 96 k-points, 7 steps): 3.3 min on 16 vCPUs (AMD EPYC)", "notes_on_the_results": {"notes": ["Its formation energy is from hcp Y (space group P6_3/mmc, ferromagnetic in the lowest state that our search found in HSEsol, unlike the real metal), ferromagnetic fcc Ni (space group Fm-3m) and fcc Al (space group Fm-3m)."]}}, {"method": "PBE0", "program": "our DFT code", "values": {"formation energy": -0.722}, "vCPU_hours": 5.7, "longest_run": "Our DFT code, PBE0 single point (8 atoms, 96 k-points, spin-polarised): 11 min on 16 vCPUs (Intel Xeon)", "notes_on_the_results": {"notes": ["Its formation energy is from hcp Y (space group P6_3/mmc, ferromagnetic in the lowest state that our search found in PBE0, unlike the real metal), fcc Ni (space group Fm-3m, antiferromagnetic in the lowest state that our search found in PBE0, unlike the real metal) and fcc Al (space group Fm-3m)."]}}, {"method": "r²SCAN0", "program": "our DFT code", "values": {"formation energy": -0.691}, "vCPU_hours": 5.5, "longest_run": "Our DFT code, r²SCAN0 single point (8 atoms, 96 k-points, spin-polarised): 6.7 min on 16 vCPUs (Intel Xeon)", "notes_on_the_results": {"notes": ["Its formation energy is from hcp Y (space group P6_3/mmc, antiferromagnetic in the lowest state that our search found in r²SCAN0, unlike the real metal), fcc Ni (space group Fm-3m, antiferromagnetic in the lowest state that our search found in r²SCAN0, unlike the real metal) and fcc Al (space group Fm-3m)."]}}, {"method": "r²SCANh", "program": "our DFT code", "values": {"formation energy": -0.705}, "vCPU_hours": 3.9, "longest_run": "Our DFT code, r²SCANh relaxation (8 atoms, 96 k-points, 5 steps): 7.4 min on 16 vCPUs (Intel Xeon)", "notes_on_the_results": {"notes": ["Its formation energy is from hcp Y (space group P6_3/mmc, ferromagnetic in the lowest state that our search found in r²SCANh, unlike the real metal; the moments lower it by about 75 meV per atom), ferromagnetic fcc Ni (space group Fm-3m) and fcc Al (space group Fm-3m)."]}}], "the RPA": [{"method": "RPA", "program": "VASP 6.6.1", "structure_from": "r²SCAN", "uncertainty_of_the_calculation": {"formation energy": 0.04, "cohesive energy": 0.17}, "notes": ["The RPA's orbitals, r²SCAN's and not PBEsol's, were chosen here partly because they matched measured energies and volumes slightly better, in tests that may have included this crystal."], "values": {"formation energy": -0.67, "cohesive energy": 4.42}}]}, "without_a_value": [{"methods": ["AM05 in VASP"], "why": "Our set-up doesn't run it."}, {"methods": ["optB88-vdW in VASP"], "why": "Our set-up doesn't run it."}, {"methods": ["PBE+U in our DFT code"], "why": "Our set-up doesn't run it: PBE+U's Hubbard U and elements' energies were fitted to oxides, and don't hold in an alloy."}, {"methods": ["SCAN in VASP"], "why": "Our set-up doesn't run it."}, {"methods": ["r²SCAN-L in VASP"], "why": "Our set-up doesn't run it."}, {"methods": ["OFR2 in VASP"], "why": "Our set-up doesn't run it."}, {"methods": ["AFQMC on cohesion, on r²SCAN in our DFT code"], "why": "Our set-up doesn't run it: This set-up of AFQMC has no energy for a free atom of Ni."}, {"methods": ["diffusion Monte Carlo on cohesion, on r²SCAN in our DFT code"], "why": "Our set-up doesn't run it: As it's set up here, diffusion Monte Carlo takes only an insulator without moments, and this crystal isn't one."}]}